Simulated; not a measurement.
{"formula": "RbAcPtO3", "space_group": "C2/m", "property": "electric field gradients and quadrupole couplings", "method": {"name": "r²SCAN", "program": "dft", "known_error": "In our tests on 74 crystals, 83 quadrupole couplings of various elements lay typically 10% from the measured ones, and within 25% four times in five, though small ones can be far off."}, "notes": ["The gradients are for atoms at rest. Vzz is the tensor's principal value of largest size. A coupling is the size of eQVzz/h, for the isotope's tabulated quadrupole moment Q (Stone, IAEA, INDC(NDS)-0833, 2021). A site's number counts its element's sites in the structure's order.", "Spin–orbit coupling is left out, which can move the gradients at and beside Pt. In our tests it moved some heavy elements' by next to nothing, and Bi's in Bi₂Se₃ by over half.", "We haven't compared a gradient at Ac with measurement, so the known error doesn't cover it."], "caution": "Some of these results are doubtful; see the notes after them.", "structure": {"cell": {"a": 13.886, "b": 4.037, "c": 8.025, "beta": 106.34}, "sites": [["Rb", "4i", 0.1371, 0, 0.0619], ["Pt", "4i", 0.4925, 0, 0.7197], ["Ac", "4i", 0.1508, 0, 0.5856], ["O", "4i", 0.0073, 0, 0.3124], ["O", "4i", 0.3365, 0, 0.6328], ["O", "4i", 0.3529, 0, 0.217]], "relaxed_in": "r²SCAN", "starting_structure": "a calculated one from the Alexandria database"}, "values": {"sites": {"Rb": {"Vzz_1e21_V_per_m2": -3.57, "asymmetry": 0.3, "Vzz_axis": "along c", "isotope": "87Rb", "quadrupole_coupling_size_MHz": 11.5, "highest_NQR_line_MHz": 5.85}, "Pt": {"Vzz_1e21_V_per_m2": null}, "Ac": {"Vzz_1e21_V_per_m2": -11.4, "asymmetry": 0.89}, "O1": {"Vzz_1e21_V_per_m2": 15.7, "asymmetry": 0.33, "isotope": "17O", "quadrupole_coupling_size_MHz": 9.69, "highest_NQR_line_MHz": 2.85}, "O2": {"Vzz_1e21_V_per_m2": 8.68, "asymmetry": 0.08, "isotope": "17O", "quadrupole_coupling_size_MHz": 5.37, "highest_NQR_line_MHz": 1.61}, "O3": {"Vzz_1e21_V_per_m2": 11.2, "asymmetry": 0.15, "isotope": "17O", "quadrupole_coupling_size_MHz": 6.94, "highest_NQR_line_MHz": 2.07}}}, "ground_state": {"method": "r²SCAN", "program": "dft", "energy_above_hull_meV_per_atom": 26, "magnetic_order": "none"}, "notes_on_the_results": {"notes": ["In 10²¹ V/m², Vzz comes out as −11.9 (asymmetry 0.59) at Pt. That isn't given as a value, since it's what is left of large parts that cancel, on which our codes have disagreed.", "Where the asymmetry is near 1, Vzz's sign and axis say little.", "The remaining notes are on the crystal's structure and ground state.", "In our tests on compounds of Rh, Ir, Pd, Pt or Au with oxygen or a halogen, so narrow a gap in r²SCAN was typically 45 to 65% narrower than HSE06's, which may itself be too wide."]}, "run_times": {"this_property": ["r²SCAN single point with electric field gradients (12 atoms, 200 k-points): 58 s on 4 vCPUs (Intel Xeon)."]}}